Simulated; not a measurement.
{"material": "amorphous B₆₁Si₂₄H₁₅ at 1.886 g/cm³", "family": "covalent amorphous films", "design": {"base": "B", "second": "H", "second_percent": 15, "third": "Si", "third_percent": 24, "fourth": null, "fourth_percent": 0, "packing": 83}, "nominal_atomic_percent": {"B": 61.0, "H": 15.0, "Si": 24.0}, "method": "Learned potentials (NEPs) cooled 6 melts of about 113 atoms (starting temperature 2100 to 2400 K) at 4.5 to 18 K/ps, at the design's density. Of several coolings of each, the amorphous one of lowest energy was annealed by the learned potential PET-MAD. The amorphous ones were 6 from NEP89. r²SCAN+rVV10 then relaxed each glass's atoms at 0 K. Springs hindered gas molecules from forming while it was hot, and where there is Si they also hinder any O from bonding to C or H. The density is an input. So fast a quench leaves far more dangling bonds than a real film has, and the composition may really crystallise or unmix. VASP then calculated the cells in r²SCAN+rVV10 at one k-point, without spin. A cell counts as relaxed if no force is over 0.15 eV/Å. A learned potential proposes how the ions follow a strain or a field, and directions in which it slides are pinned. That can leave one cell's modulus a fifth too high. The moduli are Voigt's averages, an upper bound. Neighbours are counted within 0.4 Å of the sum of their covalent radii but not across four-membered rings, and their means are over the atoms other than hydrogen. The mean bond length averages each kind of bond's median, and leaves out bonds to hydrogen. The formation energy is from the elements' crystals and molecules, whose runs had their own cutoff and k-meshes, with no correction. The electrons' responses are plain r²SCAN's. The spectrum is of independent electrons on a finer mesh, with the empty bands raised by HSE06's shift. The index is at 633 nm, from ε∞ in a finite field, with that spectrum's dispersion. A defect's absorption can pull a cell's index below √ε∞.", "check_against_measurements": {"summary": "Against measurements on deposited films, at their measured densities, this method's mean error, and its root-mean-square error in a change, were: Young's modulus 15% high and 31% (9 cases, and 4 with no value); index 31% high and 76% (10 cases, and 7 with no value); dielectric constant κ 4% low and 23% (13 cases, and 1 with no value). Over amorphous materials of all sorts, they were 1% high and 2% for 50 bond lengths, and 1% high and 13% for 53 coordination numbers. The index did no better than predicting no change. No formation energy or thermal conductivity was compared.", "properties": {"Young's modulus": {"bar": "missed, with an error in a change of 31%, against a bar of 22% and 143% for predicting no change", "least_change_taken_as_resolved": "37%"}, "dielectric constant κ": {"bar": "missed, with an error in a change of 23%, against a bar of 15% and 40% for predicting no change", "least_change_taken_as_resolved": "27%"}, "mean bond length": {"bar": "missed, with an error in a change of 2.7% among films, against a bar of 2% and 22% for predicting no change", "least_change_taken_as_resolved": "4%"}, "mean coordination number": {"bar": "missed, with an error in a change of 13% (15% among films), against a bar of 10% and 69% for predicting no change", "least_change_taken_as_resolved": "17%"}}, "failed": {"refractive index": "an error in a change of 76%, against a bar of 3.5% and 18% for predicting no change"}}, "density_g_per_cm3": {"mean": 1.886, "standard_error": 0.0, "cells": 6}, "youngs_modulus_gpa": {"mean": 117.262, "standard_error": 4.3, "cells": 6}, "mean_coordination": {"mean": 5.362, "standard_error": 0.044, "cells": 6}, "mean_bond_length_angstrom": {"mean": 1.907, "standard_error": 0.003, "cells": 6}, "formation_energy_ev_per_atom": {"mean": 0.199, "standard_error": 0.009, "cells": 6}, "pressure_gpa": {"mean": -1.673, "standard_error": 0.693, "cells": 6}, "reuss_lower_bound_on_youngs_modulus_gpa": 106.31, "neighbours": {"B": {"B": {"number": 4.889, "median_distance_angstrom": 1.789}, "H": {"number": 0.237, "median_distance_angstrom": 1.195}, "Si": {"number": 0.78, "median_distance_angstrom": 2.044}}, "H": {"B": {"number": 0.961, "median_distance_angstrom": 1.195}, "Si": {"number": 0.157, "median_distance_angstrom": 1.706}}, "Si": {"B": {"number": 1.982, "median_distance_angstrom": 2.044}, "H": {"number": 0.098, "median_distance_angstrom": 1.706}, "Si": {"number": 1.902, "median_distance_angstrom": 2.393}}}, "notes_on_the_results": {"remarks": ["Cell 1 gave no response to a field. Its ε∞ was very uneven or far too large, as a level in the gap can make it, and is left out.", "Cell 2 gave no response to a field. Its ε∞ was very uneven or far too large, as a level in the gap can make it, and is left out.", "Cell 4 gave no response to a field. Its ε∞ was very uneven or far too large, as a level in the gap can make it, and is left out.", "HSE06's highest filled and lowest empty levels at Γ, which may be a defect's, lie 0.83, 0.91, 1.18, 0.46 eV apart in the cells. It puts the six levels on each side of the gap 0.45 eV further apart, on average, than r²SCAN does."]}, "run_times": ["melt and quenches on learned NEPs in LAMMPS, and an anneal on PET-MAD-S 1.6, 6 runs (113 to 114 atoms): 7,537 to 7,847 s each on 4 vCPUs (AMD EPYC).", "r²SCAN+rVV10 relaxation in VASP, 6 runs (113 to 114 atoms): 432 to 885 s each on 16 vCPUs (AMD EPYC, Intel Xeon).", "r²SCAN response to a field in VASP, 4 runs (113 atoms): 1,053 to 2,085 s each on 16 vCPUs (AMD EPYC, Intel Xeon).", "r²SCAN+rVV10 force constants in VASP, 3 runs (113 atoms): 537 to 912 s each on 16 vCPUs (AMD EPYC).", "r²SCAN+rVV10 elastic constants in VASP, 6 runs (113 to 114 atoms): 506 to 4,805 s each on 16 vCPUs (AMD EPYC, Intel Xeon).", "HSE06 levels in VASP, 4 runs (113 atoms): 57 to 208 s each on 16 vCPUs (AMD EPYC, Intel Xeon).", "r²SCAN optical spectrum in VASP, 4 runs (113 atoms): 275 to 368 s each on 16 vCPUs (AMD EPYC).", "r²SCAN response to a field in VASP (again, by damped steps, as the Born charges had missed their sum rule) (113 atoms): 1,843 s on 16 vCPUs (Intel Xeon).", "r²SCAN+rVV10 force constants in VASP, with no result: 218 s on 16 vCPUs (Intel Xeon).", "r²SCAN response to a field in VASP (again, by damped steps, as the Born charges had missed their sum rule), with no result: 6,126 s on 16 vCPUs (AMD EPYC)."]}